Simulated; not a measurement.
{"formula": "Fe2O(SO4)2·8H2O", "space_group": "P-1", "property": "electric field gradients and quadrupole couplings", "method": {"name": "r²SCAN+U+rVV10 (U = 2.5 eV on Fe)", "program": "dft", "known_error": "In our tests on 74 crystals, none a known magnet or with a U, 83 quadrupole couplings lay typically 10% from the measured ones, but small ones can be far off, and in four salts with nearly degenerate d orbitals Fe's Mössbauer splittings were mostly 1.6 to 3 times too large."}, "notes": ["The gradients are for atoms at rest. Vzz is the tensor's principal value of largest size. A coupling is the size of eQVzz/h, for the isotope's tabulated quadrupole moment Q (Stone, IAEA, INDC(NDS)-0833, 2021). A site's number counts its element's sites in the structure's order.", "The gradients are those of the magnetic state, whose order, uneven filling of the orbitals or slight distortion can give a site a gradient or an asymmetry that the structure's symmetry forbids. Where it makes a site's atoms differ, the largest is given. An NQR line leaves out the hyperfine field of that order, which would split it.", "Our tests had no ²H. Where water or a CH₃, NH₃ or NH₄ group turns, a measured coupling is an average, and can be far smaller.", "The remaining notes are on the crystal's structure and ground state.", "In our tests on oxides, the gap in r²SCAN with a U missed measured ones by 0.5 eV on average, and was about as often too wide as too narrow.", "r²SCAN+U+rVV10 can choose the wrong magnetic order, or give one to a crystal that really has none."], "caution": "Some of these results are doubtful; see the notes after them.", "structure": {"cell": {"a": 7.104, "b": 8.876, "c": 10.861, "alpha": 106.58, "beta": 89.07, "gamma": 91.28}, "sites": [["Fe", "2i", 0.1616, 0.1005, 0.0414], ["Fe", "2i", 0.199, 0.8287, 0.7355], ["H", "2i", 0.0079, 0.2631, 0.9028], ["H", "2i", 0.0761, 0.3063, 0.7227], ["H", "2i", 0.0178, 0.0538, 0.6771], ["H", "2i", 0.1427, 0.3762, 1.0061], ["H", "2i", 0.1433, 0.7058, 0.2678], ["H", "2i", 0.1599, 0.9734, 0.5642], ["H", "2i", 0.2443, 0.5985, -0.027], ["H", "2i", 0.2847, 0.3649, 0.5949], ["H", "2i", 0.2731, 0.1047, 0.433], ["H", "2i", 0.2961, 0.6479, 0.485], ["H", "2i", 0.3245, 0.5652, 0.7642], ["H", "2i", 0.3838, 0.3164, 0.7078], ["H", "2i", 0.3677, 0.5728, 0.0801], ["H", "2i", 0.3971, 0.959, 0.4236], ["H", "2i", 0.4718, 0.702, 0.8302], ["H", "2i", 0.4782, 0.711, 0.5698], ["S", "2i", 0.1927, 0.3717, 0.322], ["S", "2i", 0.4704, 0.9018, 0.1514], ["O", "2i", 0.0159, 0.6459, 0.6767], ["O", "2i", 0.0284, 0.7544, 0.2523], ["O", "2i", 0.0514, 0.2855, 0.9929], ["O", "2i", 0.0799, 0.9433, 0.8867], ["O", "2i", 0.0718, 0.951, 0.6303], ["O", "2i", 0.2452, 0.5364, 0.3382], ["O", "2i", 0.2667, 0.2744, 0.1955], ["O", "2i", 0.2873, 0.3827, 0.6879], ["O", "2i", 0.2746, 0.3149, 0.4243], ["O", "2i", 0.2789, 0.9401, 0.1191], ["O", "2i", 0.2889, 0.5176, 0.0087], ["O", "2i", 0.3127, 0.0324, 0.4795], ["O", "2i", 0.3376, 0.6782, 0.8153], ["O", "2i", 0.3429, 0.7251, 0.5635], ["O", "2i", 0.4157, 0.1474, 0.9684], ["O", "2i", 0.4423, 0.9559, 0.7592], ["O", "2i", 0.4543, 0.7762, 0.2139]], "relaxed_in": "r²SCAN+U+rVV10 (U = 2.5 eV on Fe)", "starting_structure": "a measured one from the Crystallography Open Database"}, "values": {"sites": {"Fe1": {"Vzz_1e21_V_per_m2": 1.89, "asymmetry": 0.66}, "Fe2": {"Vzz_1e21_V_per_m2": -4.87, "asymmetry": 0.64}, "H1": {"Vzz_1e21_V_per_m2": 2.89, "asymmetry": 0.1, "isotope": "2H", "quadrupole_coupling_size_MHz": 0.2, "highest_NQR_line_MHz": 0.155}, "H2": {"Vzz_1e21_V_per_m2": 3.13, "asymmetry": 0.12, "isotope": "2H", "quadrupole_coupling_size_MHz": 0.216, "highest_NQR_line_MHz": 0.169}, "H3": {"Vzz_1e21_V_per_m2": 2.98, "asymmetry": 0.11, "isotope": "2H", "quadrupole_coupling_size_MHz": 0.206, "highest_NQR_line_MHz": 0.16}, "H4": {"Vzz_1e21_V_per_m2": 2.61, "asymmetry": 0.16, "isotope": "2H", "quadrupole_coupling_size_MHz": 0.181, "highest_NQR_line_MHz": 0.143}, "H5": {"Vzz_1e21_V_per_m2": 3.95, "asymmetry": 0.07, "isotope": "2H", "quadrupole_coupling_size_MHz": 0.273, "highest_NQR_line_MHz": 0.21}, "H6": {"Vzz_1e21_V_per_m2": 2.54, "asymmetry": 0.16, "isotope": "2H", "quadrupole_coupling_size_MHz": 0.176, "highest_NQR_line_MHz": 0.139}, "H7": {"Vzz_1e21_V_per_m2": 4.0, "asymmetry": 0.14, "isotope": "2H", "quadrupole_coupling_size_MHz": 0.276, "highest_NQR_line_MHz": 0.217}, "H8": {"Vzz_1e21_V_per_m2": 3.56, "asymmetry": 0.1, "isotope": "2H", "quadrupole_coupling_size_MHz": 0.246, "highest_NQR_line_MHz": 0.191}, "H9": {"Vzz_1e21_V_per_m2": 3.83, "asymmetry": 0.13, "isotope": "2H", "quadrupole_coupling_size_MHz": 0.265, "highest_NQR_line_MHz": 0.207}, "H10": {"Vzz_1e21_V_per_m2": 3.17, "asymmetry": 0.14, "isotope": "2H", "quadrupole_coupling_size_MHz": 0.219, "highest_NQR_line_MHz": 0.171}, "H11": {"Vzz_1e21_V_per_m2": 2.62, "asymmetry": 0.13, "isotope": "2H", "quadrupole_coupling_size_MHz": 0.181, "highest_NQR_line_MHz": 0.142}, "H12": {"Vzz_1e21_V_per_m2": 3.49, "asymmetry": 0.09, "isotope": "2H", "quadrupole_coupling_size_MHz": 0.241, "highest_NQR_line_MHz": 0.186}, "H13": {"Vzz_1e21_V_per_m2": 4.02, "asymmetry": 0.13, "isotope": "2H", "quadrupole_coupling_size_MHz": 0.278, "highest_NQR_line_MHz": 0.217}, "H14": {"Vzz_1e21_V_per_m2": 4.18, "asymmetry": 0.11, "isotope": "2H", "quadrupole_coupling_size_MHz": 0.289, "highest_NQR_line_MHz": 0.225}, "H15": {"Vzz_1e21_V_per_m2": 3.6, "asymmetry": 0.11, "isotope": "2H", "quadrupole_coupling_size_MHz": 0.249, "highest_NQR_line_MHz": 0.193}, "H16": {"Vzz_1e21_V_per_m2": 3.5, "asymmetry": 0.13, "isotope": "2H", "quadrupole_coupling_size_MHz": 0.242, "highest_NQR_line_MHz": 0.19}, "S1": {"Vzz_1e21_V_per_m2": 1.91, "asymmetry": 0.92, "isotope": "33S", "quadrupole_coupling_size_MHz": 3.2, "highest_NQR_line_MHz": 1.81}, "S2": {"Vzz_1e21_V_per_m2": -2.02, "asymmetry": 0.63, "isotope": "33S", "quadrupole_coupling_size_MHz": 3.39, "highest_NQR_line_MHz": 1.8}, "O1": {"Vzz_1e21_V_per_m2": 14.0, "asymmetry": 0.21, "Vzz_axis": "towards a neighbouring S", "isotope": "17O", "quadrupole_coupling_size_MHz": 8.66, "highest_NQR_line_MHz": 2.58}, "O2": {"Vzz_1e21_V_per_m2": -12.3, "asymmetry": 0.88, "Vzz_axis": "at 90° to the line to its nearest atom, an H", "isotope": "17O", "quadrupole_coupling_size_MHz": 7.61, "highest_NQR_line_MHz": 2.05}, "O3": {"Vzz_1e21_V_per_m2": -11.1, "asymmetry": 0.69, "Vzz_axis": "at 81° to the line to its nearest atom, an H", "isotope": "17O", "quadrupole_coupling_size_MHz": 6.84, "highest_NQR_line_MHz": 1.91}, "O4": {"Vzz_1e21_V_per_m2": -5.41, "asymmetry": 0.47, "Vzz_axis": "at 85° to its shortest bond (to Fe)", "isotope": "17O", "quadrupole_coupling_size_MHz": 3.35, "highest_NQR_line_MHz": 0.966}, "O5": {"Vzz_1e21_V_per_m2": -11.3, "asymmetry": 0.66, "Vzz_axis": "at 81° to the line to its nearest atom, an H", "isotope": "17O", "quadrupole_coupling_size_MHz": 6.98, "highest_NQR_line_MHz": 1.95}, "O6": {"Vzz_1e21_V_per_m2": 13.2, "asymmetry": 0.07, "Vzz_axis": "towards a neighbouring S", "isotope": "17O", "quadrupole_coupling_size_MHz": 8.15, "highest_NQR_line_MHz": 2.44}, "O7": {"Vzz_1e21_V_per_m2": 13.9, "asymmetry": 0.31, "Vzz_axis": "towards a neighbouring S", "isotope": "17O", "quadrupole_coupling_size_MHz": 8.62, "highest_NQR_line_MHz": 2.54}, "O8": {"Vzz_1e21_V_per_m2": -12.0, "asymmetry": 0.94, "Vzz_axis": "at 89° to the line to its nearest atom, an H", "isotope": "17O", "quadrupole_coupling_size_MHz": 7.42, "highest_NQR_line_MHz": 1.98}, "O9": {"Vzz_1e21_V_per_m2": 13.6, "asymmetry": 0.04, "Vzz_axis": "towards a neighbouring S", "isotope": "17O", "quadrupole_coupling_size_MHz": 8.4, "highest_NQR_line_MHz": 2.52}, "O10": {"Vzz_1e21_V_per_m2": 14.1, "asymmetry": 0.11, "Vzz_axis": "towards a neighbouring S", "isotope": "17O", "quadrupole_coupling_size_MHz": 8.72, "highest_NQR_line_MHz": 2.61}, "O11": {"Vzz_1e21_V_per_m2": -15.4, "asymmetry": 0.71, "Vzz_axis": "at 88° to the line to its nearest atom, an H", "isotope": "17O", "quadrupole_coupling_size_MHz": 9.53, "highest_NQR_line_MHz": 2.64}, "O12": {"Vzz_1e21_V_per_m2": -14.8, "asymmetry": 0.76, "Vzz_axis": "at 89° to the line to its nearest atom, an H", "isotope": "17O", "quadrupole_coupling_size_MHz": 9.15, "highest_NQR_line_MHz": 2.52}, "O13": {"Vzz_1e21_V_per_m2": -12.1, "asymmetry": 0.73, "Vzz_axis": "at 83° to the line to its nearest atom, an H", "isotope": "17O", "quadrupole_coupling_size_MHz": 7.52, "highest_NQR_line_MHz": 2.08}, "O14": {"Vzz_1e21_V_per_m2": -14.0, "asymmetry": 0.62, "Vzz_axis": "at 87° to the line to its nearest atom, an H", "isotope": "17O", "quadrupole_coupling_size_MHz": 8.66, "highest_NQR_line_MHz": 2.44}, "O15": {"Vzz_1e21_V_per_m2": 14.0, "asymmetry": 0.17, "Vzz_axis": "towards a neighbouring S", "isotope": "17O", "quadrupole_coupling_size_MHz": 8.66, "highest_NQR_line_MHz": 2.58}, "O16": {"Vzz_1e21_V_per_m2": 14.0, "asymmetry": 0.16, "Vzz_axis": "towards a neighbouring S", "isotope": "17O", "quadrupole_coupling_size_MHz": 8.66, "highest_NQR_line_MHz": 2.58}, "O17": {"Vzz_1e21_V_per_m2": 13.3, "asymmetry": 0.06, "Vzz_axis": "towards a neighbouring S", "isotope": "17O", "quadrupole_coupling_size_MHz": 8.23, "highest_NQR_line_MHz": 2.47}}}, "ground_state": {"method": "r²SCAN+U+rVV10", "program": "dft", "energy_above_hull_meV_per_atom": 4, "magnetic_order": "ferrimagnetic"}, "notes_on_the_results": {"notes": ["By Löwdin's projections, O10's p orbital along the axis of Vzz holds 1.46 electrons, and the two across it 1.80 each on average; O11's p orbital along the axis of Vzz holds 1.95 electrons, and the two across it 1.55 each on average; O12's p orbital along the axis of Vzz holds 1.94 electrons, and the two across it 1.56 each on average. These counts move charge from anions to cations, so they compare only between sites with like neighbours, and to about 0.03 electron. In our tests such counts followed large changes of a gradient, but not always those of about 10%.", "Where the asymmetry is near 1, Vzz's sign and axis say little.", "The remaining notes are on the crystal's structure and ground state.", "Its opposed Fe moments are equal, as in an antiferromagnet, and it counts as ferrimagnetic only because no symmetry relates their sites."]}, "run_times": {"this_property": ["r²SCAN+U+rVV10 single point with electric field gradients (74 atoms, 72 k-points, spin-polarised): 2.5 min on 16 vCPUs (AMD EPYC).", "r²SCAN+U+rVV10 single point (74 atoms, 72 k-points, spin-polarised): 3.3 min on 16 vCPUs (AMD EPYC).", "Together these used 93 vCPU-minutes."]}}